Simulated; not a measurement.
{"formula": "Ag2VO3F", "space_group": "P2_1/c", "property": "relaxed structure and formation energy", "method": {"name": "r²SCAN", "program": "dft", "known_error": "On oxides and halides in our tests, it missed measured formation enthalpies by 0.07 eV per atom and volumes by 1% on average. Its competing phases and elements may have used one too. Put on one zero, their energies agreed within 0.13 meV per atom in nine of ten, but about one magnetic run in fifty ended in another state."}, "notes": ["The hull is built from a list of measured and predicted phases of these elements, in the same method. Most of those were relaxed by a learned potential and then loosely by DFT, which in a few left the potential's cell as it was.", "In our tests the cohesive energies of 22 transition metals missed by 0.4 eV per atom on average, and a compound carries its elements' errors in proportion.", "A label such as Ag1 counts that element's sites, in the structure's order.", "The formation energy is relative to fcc Ag, bcc V, O₂ molecules and F₂ molecules.", "Our list of phases has no other structure of this formula, so none was compared.", "r²SCAN puts Cu's and Ag's filled d levels too high, so such a compound's gap is typically 0.8 to 1.5 eV too narrow, and can close."], "structure": {"cell": {"a": 5.614, "b": 10.415, "c": 13.689, "beta": 114.56}, "sites": [["Ag", "4e", 0.0808, 0.2456, 0.2741], ["Ag", "4e", 0.1647, 0.5259, 0.4092], ["Ag", "4e", 0.1768, 0.5486, 0.9343], ["Ag", "4e", 0.2622, 0.6991, 0.5859], ["V", "4e", 0.3878, 0.235, 0.0858], ["V", "4e", 0.4321, 0.5167, 0.2144], ["O", "4e", 0.1743, 0.1705, 0.9676], ["O", "4e", 0.1564, 0.6027, 0.1653], ["O", "4e", 0.3008, 0.107, 0.5948], ["O", "4e", 0.298, 0.7238, 0.4037], ["O", "4e", 0.3586, 0.1496, 0.1895], ["O", "4e", 0.3916, 0.0785, 0.8052], ["F", "4e", 0.2125, 0.5606, 0.7539], ["F", "4e", 0.4571, 0.1115, 0.3958]], "relaxed_in": "r²SCAN", "before_relaxation": {"source": "a measured one from the Crystallography Open Database", "space_group": "P2_1/c", "cell": {"a": 5.594, "b": 10.548, "c": 13.629, "beta": 113.92}, "sites": [["Ag", "4e", 0.0786, 0.2469, 0.2751], ["Ag", "4e", 0.1391, 0.5269, 0.4013], ["Ag", "4e", 0.1708, 0.5535, 0.9355], ["Ag", "4e", 0.2828, 0.7058, 0.5833], ["V", "4e", 0.3719, 0.2328, 0.0855], ["V", "4e", 0.4505, 0.5125, 0.215], ["O", "4e", 0.1578, 0.1687, 0.969], ["O", "4e", 0.1704, 0.606, 0.1654], ["O", "4e", 0.2885, 0.109, 0.5956], ["O", "4e", 0.3149, 0.7188, 0.4066], ["O", "4e", 0.3413, 0.1479, 0.1909], ["O", "4e", 0.3959, 0.0713, 0.8074], ["F", "4e", 0.2163, 0.5699, 0.7552], ["F", "4e", 0.4465, 0.1035, 0.3974]]}}, "values": {"formation_energy_eV_per_atom": -1.676, "energy_above_hull_meV_per_atom": 0, "cohesive_energy_eV_per_atom": 4.51, "band_gap_eV": 1.78, "gap_is_direct": true, "least_direct_gap_eV": 1.78, "density_g_per_cm3": 6.09, "volume_Å3_per_atom": 13.0, "magnetic_order": "none", "dimensions_of_bonding": 3, "is_polar": false, "nearest_neighbours_Å": {"V–O": 1.67, "V–F": 2.02, "Ag–O": 2.19}, "neighbours": {"Ag1": "5 O at 2.37 to 2.63 Å and 2 F at 2.50 and 2.53 Å", "Ag2": "4 O (2 at 2.19 to 2.21, 1 at 2.52 and 1 at 2.97 Å, the nearest two 158° apart), 1 F at 2.52 Å and 1 Ag at 2.88 Å [2 more O at 3.38 to 3.42 Å]", "Ag3": "4 O at 2.39 to 2.61 Å and 3 F (1 at 2.47, 1 at 2.50 and 1 at 2.56 Å)", "Ag4": "4 O (2 at 2.27, 1 at 2.52 and 1 at 2.60 Å), 2 F at 2.47 and 2.83 Å and 1 Ag at 2.88 Å", "V1": "4 O (1 at 1.70, 1 at 1.71 and 2 at 1.74 Å) [VO₄ tetrahedron]", "V2": "4 O (2 at 1.67 to 1.68 and 2 at 1.93 to 1.97 Å, the nearest two 103° apart) and 2 F at 2.02 and 2.10 Å [VO₄F₂ octahedron, uneven bonds, angles 77 to 103°]", "O1": "1 V at 1.70 Å and 3 Ag (1 at 2.19, 1 at 2.27 and 1 at 2.63 Å)", "O2 and O6": "1 V at 1.67 to 1.68 Å and 3 Ag at 2.27 to 2.52 Å", "O3": "2 V at 1.74 and 1.97 Å (131° apart) and 2 Ag at 2.58 and 2.61 Å", "O4": "1 V at 1.71 Å and 4 Ag (1 at 2.21 and 3 at 2.49 to 2.60 Å)", "O5": "2 V at 1.74 and 1.93 Å (133° apart) and 2 Ag at 2.51 and 2.97 Å", "F1": "1 V at 2.02 Å and 4 Ag at 2.52 to 2.83 Å", "F2": "1 V at 2.10 Å and 4 Ag (2 at 2.47 and 2 at 2.50 Å)"}, "shortest_distances_of_other_pairs_Å": {"Ag–V": 3.24, "V–V": 3.37}, "lowest_mixture_of_other_formulas": [{"formula": "Ag3VO4", "space_group": "C2/c", "share_of_atoms": 0.571, "formation_energy_eV_per_atom": -1.264, "structure_is_from": "the Materials Project"}, {"formula": "AgVOF4", "space_group": "P2_1/c", "share_of_atoms": 0.25, "formation_energy_eV_per_atom": -2.466, "structure_is_from": "the Materials Project"}, {"formula": "AgVO3", "space_group": "Cm", "share_of_atoms": 0.179, "formation_energy_eV_per_atom": -1.854, "structure_is_from": "the Materials Project"}], "energy_above_that_mixture_meV_per_atom": -6}, "measured": ["Measured at 153 K: a = 5.594 Å, b = 10.548 Å, c = 13.629 Å and β = 113.92° (Sorensen et al., Journal of the American Chemical Society, 2005; COD 4111653). The relaxed volume is 1.0% smaller. In the measured cell, the relaxed fractional coordinates put every atom within 0.16 Å of its measured place.", "Measured: volume 13.13 Å³/atom (153 K, diffraction)."], "notes_on_the_results": {"notes": ["DFT reaches this structure both by itself and after a learned potential has taken the relaxation's first steps. No distortion of lower symmetry was looked for, except any that an order of spins or orbitals brings, so the crystal may be unstable against one.", "Through its 4 to 5 O and 1 to 3 F, each Ag shares faces with 0 to 2 Ag, edges with 2 to 5 Ag and 1 to 3 V, and corners with 2 to 6 Ag and 2 to 6 V. Through its 4 O, V1 shares corners with 11 Ag and 2 V (V–O–V 131 to 133°). Through its 4 O and 2 F, V2 shares edges with 7 Ag, and corners with 4 Ag and 2 V (V–O–V 131 to 133°).", "The relaxed crystal is itself among the listed phases, one from the Materials Project, and the Materials Project or the COD lists a sample in its space group.", "No moments survive from a start with parallel spins.", "The band gap is direct, at the zone-boundary point k = (0.5, 0, −1). Here k is in the reciprocal axes of the conventional cell."]}, "run_times": {"relaxation_and_ground_state": ["The learned potential PET-OMat, first guess at the structure, which DFT may not use (56 atoms): 14 s on 4 vCPUs (Intel Xeon).", "r²SCAN single point, 3 runs (56 atoms): from 31 s (16 k-points, spin-polarised) to 63 s (60 k-points) on 16 vCPUs (AMD EPYC), summing to 2.1 min.", "r²SCAN relaxation, 2 runs (56 atoms): 29 s (8 k-points, 7 steps) and 58 s (16 k-points, 9 steps) on 16 vCPUs (AMD EPYC).", "r²SCAN single point with band energies, 2 runs (56 atoms, 16 k-points): 19 s (bands at 5 k-points) and 72 s (bands at 63 k-points) on 16 vCPUs (AMD EPYC).", "Together these used 83 vCPU-minutes."]}}